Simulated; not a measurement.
{"formula": "Pb2HgO2IBr", "space_group": "Cm", "property": "refractive index and optical absorption", "method": {"name": "r²SCAN with spin–orbit coupling, by independent particles, with the shift that would give HSE06's gap without the coupling, and without excitons, local fields or phonons", "program": "dft", "known_error": "In our tests it missed 15 measured gaps of compounds of Tl, Pb or Bi by 0.4 eV on average, mostly too low, and eight refractive indices were 4% too high."}, "notes": ["Each transition is smeared by 0.1 eV, which limits how well an onset is placed.", "In our tests on five halides of Tl or Pb, HSE06's gap with the coupling was 0.4 to 1.0 eV narrower than the measured one.", "The remaining notes are on the crystal's structure and ground state.", "The gap in r²SCAN+rVV10 is typically 20 to 30% too narrow, by our tests.", "With spin–orbit coupling a gap in r²SCAN+rVV10 is usually too narrow, so it needn't be nearer the real one than the gap without."], "caution": "Some of these results are doubtful; see the notes after them.", "values": {"refractive_index_at_long_wavelengths": 2.44, "electronic_permittivity": 5.97, "refractive_index_at_589_nm": 2.62, "refractive_index_at_589_nm_by_polarisation": {"nearly perpendicular to the ab plane": 2.5, "along b": 2.6, "at 7° from a": 2.74}, "birefringence_at_long_wavelengths": 0.179, "birefringence_at_589_nm": 0.237, "abbe_number": null, "onset_of_direct_absorption_at_1_per_μm_eV": 2.98, "onset_above_band_gap_eV": 0.47, "onset_of_direct_absorption_at_10_per_μm_eV": 3.37, "direct_absorption_at_589_nm_per_μm": 0, "efficiency_of_an_ideal_solar_cell_0.5_μm_thick_by_direct_absorption_percent": 3.9}, "structure": {"cell": {"a": 11.994, "b": 4.037, "c": 8.464, "beta": 123.58}, "sites": [["Pb", "2a", 0, 0, 0], ["Pb", "2a", 0.3702, 0, 0.5529], ["Hg", "2a", 0.1838, 0, 0.7707], ["O", "2a", 0.3759, 0, 0.8332], ["O", "2a", 0.9949, 0, 0.7178], ["I", "2a", 0.7685, 0, 0.1297], ["Br", "2a", 0.6233, 0, 0.4469]], "relaxed_in": "r²SCAN+rVV10", "starting_structure": "a calculated one from the Open Quantum Materials Database"}, "ground_state": {"method": "r²SCAN+rVV10", "program": "dft", "energy_above_hull_meV_per_atom": 4, "magnetic_order": "none"}, "notes_on_the_results": {"notes": ["Every transition is moved up by 0.60 eV, which without the coupling would make the least direct gap 3.23 eV, as in HSE06. The coupling narrows r²SCAN's least direct gap by 0.28 eV, to 2.36 eV, which the shift makes 2.96 eV. It narrows r²SCAN's band gap by 0.32 eV, and the same change turns the 2.83 eV in HSE06 into 2.51 eV.", "The polarisations' onsets lie close together: their spread, from where one reaches 1 per μm to where all do, is 0.08 eV.", "Up to 10 eV, the mean ε₂, smoothed by 0.1 eV, has peaks of 7.9 at 4.4 eV and 7.1 at 7.2 eV.", "The mean index rises by 0.1613 from 656 to 486 nm, for an Abbe number of 10.0, which doesn't count, since with phonons the crystal would absorb some of that light across its indirect gap.", "Sunlight (AM1.5G) offers 6.1 mA/cm² above the band gap of 2.51 eV, of which a film 500 nm thick on a mirror, with no reflection at its front, absorbs 2.0 by direct transitions. With only the radiative loss of a perfect absorber with that gap, a film's efficiency would be 3.9%. With so indirect a gap a real film also absorbs with a phonon's help, as silicon does, and could be far more efficient.", "Without the coupling, by the same functional and shift, absorption would reach 1 per μm at 3.33 eV, which is 0.50 eV above its band gap of 2.83 eV; the index at 589 nm would be 2.52; the Abbe number would be 13.3; a film's efficiency would be 1.8%."]}, "run_times": {"this_property": ["r²SCAN single point, 2 runs (7 atoms): 13 s (60 k-points) and 22 s (240 k-points) on 4 vCPUs (Intel Xeon).", "r²SCAN single point with band energies, 3 runs (7 atoms, 60 k-points): from 16 s (bands at 15 k-points) to 29 s (bands at 107 k-points) on 4 vCPUs (Intel Xeon), summing to 69 s.", "HSE06 single point with band energies (7 atoms, 72 k-points, bands at 6 k-points): 12 s on 16 vCPUs (AMD EPYC).", "r²SCAN+SOC single point with band energies (7 atoms, 60 k-points, with a search for the band edges over many further k-points): 10 s on 16 vCPUs (Intel Xeon).", "r²SCAN+SOC single point with independent-particle optics (7 atoms, 108 k-points, 2,916-point k-mesh for the optics, 148 bands): 6.5 min on 16 vCPUs (Intel Xeon).", "r²SCAN single point with independent-particle optics (7 atoms, 108 k-points, 2,916-point k-mesh for the optics, 74 bands): 91 s on 16 vCPUs (Intel Xeon).", "r²SCAN single point with independent-particle optics (7 atoms, 108 k-points, 74 bands, k·p interpolation between the k-points): 53 s on 4 vCPUs (Intel Xeon).", "Together these used 2.4 vCPU-hours."]}}